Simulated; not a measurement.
{"formula": "Pd5PtAg4", "space_group": "P4/mmm", "property": "Bader charges", "method": {"name": "r²SCAN, with Bader's analysis of the density", "program": "our DFT code", "known_error": "In our tests on over 100 crystals, our DFT code's and VASP's mean charges of an element differed by 0.01 e in the median, and by about 0.3 e at most, in perchlorates, where our DFT code's match a calculation with all the electrons."}, "notes": ["Sites are numbered by element in the order of the structure's list, and are given only where an element's atoms differ by 0.05 e or more.", "A Bader charge is not an oxidation state: in a salt it's usually smaller, and in an alloy it also counts how the atoms share the space.", "Our own script averages the atoms' charges, and gives any maximum of the density on a bond between two like atoms of a non-metal or metalloid to those atoms.", "Electrons between the atoms, as in an electride, count as an atom's unless the density has a maximum there.", "The values leave out spin–orbit coupling.", "The remaining notes are on the crystal's structure and ground state.", "The magnetic orders were compared without spin–orbit coupling, which is strong on Pt, and can change which is lowest."], "caution": "The crystal's structure or ground state is in some doubt; see the notes after the results.", "values": {"mean_charges_e": {"Pd": -0.08, "Pt": -0.12, "Ag": 0.13}, "charges_of_unlike_sites_e": {"Pd1": -0.13, "Pd2": -0.13, "Pd3": 0.01}, "mean_basin_volumes_Å3": {"Pd": 15.9, "Pt": 16.4, "Ag": 15.5}}, "structure": {"cell": {"a": 2.806, "c": 20.079}, "sites": [["Pd", "1a", 0, 0, 0], ["Pd", "2g", 0, 0, 0.2017], ["Pd", "2g", 0, 0, 0.4041], ["Pt", "1d", 0.5, 0.5, 0.5], ["Ag", "2h", 0.5, 0.5, 0.1009], ["Ag", "2h", 0.5, 0.5, 0.3024]], "relaxed_in": "r²SCAN", "starting_structure": "a calculated one from the Alexandria database"}, "ground_state": {"method": "r²SCAN", "program": "our DFT code", "energy_above_hull_meV_per_atom": 22, "magnetic_order": "ferromagnetic", "kind_of_order_is_decided_in_this_method": false}, "notes_on_the_results": {"notes": ["The remaining notes are on the crystal's structure and ground state.", "The magnetic order is undecided, since the lowest states are too close to rank with confidence. DFT often gives a metal weak moments that the real one lacks, so this one's may not be real.", "Spin–orbit coupling takes the ground state's largest spin moment from 0.37 to 0.21 μB."]}, "run_times": {"this_property": ["Our DFT code, r²SCAN single point with Bader charges (10 atoms, 676 k-points, spin-polarised): 30 s on 16 vCPUs (AMD EPYC)."]}}